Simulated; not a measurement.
{"formula": "Cr23C6", "space_group": "Fm-3m", "property": "phonon-limited electrical resistivity", "method": {"name": "An attempt at harmonic phonons and their coupling to the electrons by linear response in r²SCAN, without spin–orbit coupling, and then at the Boltzmann equation, whose result our own script scales to the converged plasma energy", "program": "dft", "known_error": "In our tests it gave 0.35 to 1.6 times the measured resistivities of 37 compounds, and typically 0.85 times."}, "notes": ["The remaining notes are on the crystal's structure and ground state.", "r²SCAN puts the magnetic metals Cr, Fe and Co too low in energy beside many of their compounds, so one that has been made can seem unstable, most of all where that element is among its competing phases.", "r²SCAN can give a metal moments that are too large, or that the real one lacks, and can choose the wrong order."], "caution": "Some of these results are doubtful; see the notes after them.", "structure": {"cell": {"a": 10.715}, "sites": [["Cr", "4a", 0, 0, 0], ["Cr", "8c", 0.25, 0.25, 0.25], ["Cr", "32f", 0.3824, 0.3824, 0.3824], ["Cr", "48h", 0, 0.17, 0.17], ["C", "24e", 0.2733, 0, 0]], "relaxed_in": "r²SCAN", "starting_structure": "a measured one from the Crystallography Open Database"}, "values": {"resistivity_300K_microohm_cm": null}, "ground_state": {"method": "r²SCAN", "program": "dft", "energy_above_hull_meV_per_atom": 95, "magnetic_order": "ferrimagnetic", "kind_of_order_is_decided_in_this_method": false}, "notes_on_the_results": {"notes": ["No value is given. The ground state has moments, which a run in PBEsol didn't keep, and this calculation is of the crystal without them.", "The run's numbers follow all the same. They may be far off.", "The DFT code relaxed the crystal again in r²SCAN, where its volume is 6.4% smaller. Linear response gave its harmonic phonons and their coupling to the electrons, on a mesh that stands for a supercell 15 Å wide. The electrons' smearing of 0.4 eV, with which the phonons were calculated, can hide a weak charge-density wave. For the sums over the Fermi surface, the phonons and their coupling were interpolated onto a much denser mesh.", "By the Boltzmann equation, phonons give a perfect crystal 137 μΩ cm at 300 K.", "Carriers, in r²SCAN: a plasma energy of 2.20 eV, 0.71 states per eV per atom at the Fermi level, and a root mean square speed of 0.16 × 10⁶ m/s.", "Scattering: λ = 0.68, and λ_tr = 0.68 with each collision counted by how much it turns the current. Half of λ_tr comes from phonons under 27.9 meV. The lifetime, by Drude's formula, is 7.41 fs.", "In μΩ cm, the resistivity is 1207 λ_tr over the square of the plasma energy in eV, times 0.89 for how fully 300 K excites the phonons, and times 0.90 for the rest: the current favours the states that scatter least, and the bands change within kT of the Fermi level. With only the temperature and the phonons' excitation changed, as in Ziman's formula, it rises by 0.406% per K at 300 K, and falls to 12.9 μΩ cm at 77 K, where that formula errs high. Half of the resistivity at 77 K comes from phonons under 19.8 meV.", "The mean free path, weighted by the current, is 1.52 nm. That is so short that a real crystal's resistivity would begin to saturate, below this value. A square wire 8 nm wide along an edge of the cubic cell would have 157 μΩ cm, if its walls scatter every electron diffusely. Wires in other directions may differ: in our two tests on cubic metals, they gave up to 7% more in NiAl, and about twice as much in ReO₃.", "By Drude's formula, the resistivity is scaled from the plasma energy on the Fermi surface's mesh to the converged one. The mean free path isn't scaled, and its change with the mesh isn't given. With an eighth of the points on the mesh for the Fermi surface, the resistivity comes out within 1%, and the wire's differs by 1%. The density of states on the mesh for the Fermi surface is 6% above the converged one, so λ is probably about as much too high. The figure that is given for the states at the Fermi level is the converged one, and not the mesh's. The phonons' own mesh wasn't refined.", "The remaining notes are on the crystal's structure and ground state.", "The magnetic order is undecided, since most of the net moment is that of Cr spins, alone or in chains or layers, on which the other spins' couplings largely cancel, and no order was obtained that differs only in that these alternate.", "In its magnetic order, a distortion strains the crystal by up to 0.3% and shifts atoms by up to 0.07 Å, which is averaged out in the structure that is given."]}, "run_times": {"this_property": ["r²SCAN single point (29 atoms, 3×3×3 k-mesh): 7 s on 4 vCPUs (AMD EPYC).", "r²SCAN single point (29 atoms, 7×7×7 k-mesh): 8 s on 16 vCPUs (Intel Xeon).", "r²SCAN relaxation (29 atoms, 5×5×5 k-mesh, 6 steps): 12 s on 16 vCPUs (Intel Xeon).", "r²SCAN DFPT electron–phonon coupling with its ground state, Boltzmann resistivity and Eliashberg equations (29 atoms, 4×4×4 k-mesh, 2×2×2 q-mesh, 12×12×12 fine k- and q-mesh): 46 min on 60 vCPUs (Intel Xeon).", "Together these used 46 vCPU-hours."]}}